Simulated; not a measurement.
{"formula": "BaAgF5", "space_group": "P-1", "property": "band gap", "method": {"name": "HSE06, without phonons or spin–orbit coupling, but for the values that name the coupling", "program": "dft", "known_error": "In our one test on a compound with trivalent Cu, Ag or Au, the mixed-valent AgO, HSE06's gap was a few tenths of an eV narrower than the measured one, though it often overstates other metals' gaps between d levels."}, "notes": ["If this gap lies between the filled and the empty d levels of Ag, excitations within that shell can absorb light far below it.", "Coordinates of k are in the reciprocal axes of the conventional cell."], "structure": {"cell": {"a": 4.646, "b": 6.231, "c": 7.628, "alpha": 89.76, "beta": 104.97, "gamma": 91.71}, "sites": [["Ag", "2i", -0.0047, 0.295, 0.1582], ["Ba", "2i", 0.3233, 0.2053, 0.6689], ["F", "2i", 0.2034, 0.9856, 0.3686], ["F", "2i", 0.2179, 0.4937, 0.3455], ["F", "2i", 0.2525, 0.8906, 0.0208], ["F", "2i", 0.2475, 0.3624, -0.0024], ["F", "2i", 0.2719, 0.7484, 0.6883]], "relaxed_in": "r²SCAN", "starting_structure": "a guess, made by putting other elements into another crystal's structure, and relaxing or resizing it with learned potentials"}, "values": {"band_gap_eV": 2.98, "gap_type": "direct", "valence_top_at": "zone-boundary point k = (0.5, 0, 0)", "conduction_bottom_at": "zone-boundary point k = (0.5, 0, 0)", "least_direct_gap_eV": 2.98, "band_gap_with_spin_orbit_eV": 2.98}, "ground_state": {"method": "r²SCAN", "program": "dft", "energy_above_hull_meV_per_atom": 7, "band_gap_eV": 1.45, "magnetic_order": "none"}, "notes_on_the_results": {"notes": ["Spin–orbit coupling doesn't change the gap in r²SCAN on this structure, and so is taken not to change HSE06's.", "In hindsight, the test on AgO probably shows no error of HSE06's."]}, "run_times": {"this_property": ["HSE06 single point with band energies (14 atoms, 72 k-points, bands at 6 k-points): 42 s on 16 vCPUs (AMD EPYC).", "r²SCAN+SOC single point with band energies (14 atoms, 48 k-points, with a search for the band edges over many further k-points): 18 s on 16 vCPUs (AMD EPYC).", "Together these used 16 vCPU-minutes.", "Of these, the runs added for a study of the band edges with spin–orbit coupling (methods run: r²SCAN+SOC) used 4.8 vCPU-minutes.", "A calculation may also rest on runs that weren't added for it."]}}